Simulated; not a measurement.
{"formula": "Ge4Sb2Te7", "space_group": "R-3m", "property": "electric field gradients and quadrupole couplings", "method": {"name": "r²SCAN+rVV10", "program": "dft", "known_error": "These runs use's own PAW data, which differ from the ground state's."}, "notes": ["The gradients are for atoms at rest. Vzz is the tensor's principal value of largest size. A coupling is the size of eQVzz/h, for the isotope's tabulated quadrupole moment Q (Stone, IAEA, INDC(NDS)-0833, 2021). A site's number counts its element's sites in the structure's order.", "Spin–orbit coupling is left out, which can move the gradients at and beside Sb and Te. In our tests it moved some heavy elements' by next to nothing, and Bi's in Bi₂Se₃ by over half.", "The remaining notes are on the crystal's structure and ground state.", "The ground state's two gaps alone don't show whether spin–orbit coupling has inverted the bands.", "Without spin–orbit coupling, a narrow gap in r²SCAN+rVV10 of a compound of Sb, Te, Hg or Tl can be too wide as well as too narrow.", "With spin–orbit coupling a gap in r²SCAN+rVV10 is usually too narrow, unless the bands are inverted, so it needn't be nearer the real one than the gap without."], "values": {"sites": {"Ge1": {"Vzz_1e21_V_per_m2": 0.29, "asymmetry": 0.0, "isotope": "73Ge", "quadrupole_coupling_size_MHz": 1.37, "highest_NQR_line_MHz": 0.228}, "Ge2": {"Vzz_1e21_V_per_m2": -0.024, "asymmetry": 0.0, "isotope": "73Ge", "quadrupole_coupling_size_MHz": 0.115, "highest_NQR_line_MHz": 0.019}, "Sb": {"Vzz_1e21_V_per_m2": 0.74, "asymmetry": 0.0, "Vzz_axis": "along c", "isotope": "121Sb", "quadrupole_coupling_size_MHz": 9.78, "highest_NQR_line_MHz": 2.93}, "Te1": {"Vzz_1e21_V_per_m2": -1.13, "asymmetry": 0.0}, "Te2": {"Vzz_1e21_V_per_m2": -2.51, "asymmetry": 0.0}, "Te3": {"Vzz_1e21_V_per_m2": 6.74, "asymmetry": 0.0}, "Te4": {"Vzz_1e21_V_per_m2": -0.9, "asymmetry": 0.0}}}, "structure": {"cell": {"a": 4.23, "c": 72.338}, "sites": [["Ge", "6c", 0, 0, 0.0708], ["Ge", "6c", 0, 0, 0.3098], ["Sb", "6c", 0, 0, 0.4553], ["Te", "3a", 0, 0, 0], ["Te", "6c", 0, 0, 0.1456], ["Te", "6c", 0, 0, 0.2394], ["Te", "6c", 0, 0, 0.3804]], "relaxed_in": "r²SCAN+rVV10", "starting_structure": "a calculated one, made by putting other elements into a structure from the Materials Project or the Crystallography Open Database and relaxing it with the learned potential PET-OMat"}, "ground_state": {"method": "r²SCAN+rVV10", "program": "dft", "energy_above_hull_meV_per_atom": 27, "magnetic_order": "none"}, "notes_on_the_results": {"notes": ["By Löwdin's projections in the DFT code, Sb's p orbital along the axis of Vzz holds 0.92 electrons, and the two across it 0.93 each on average. These counts move charge from anions to cations, so they compare only between sites with like neighbours, and to about 0.03 electron. In our tests an imbalance of under 0.2 electron followed the gradient poorly."]}, "run_times": {"this_property": ["r²SCAN+rVV10 single point with electric field gradients (13 atoms, 512 k-points): 60 s on 4 vCPUs (Intel Xeon).", "r²SCAN+rVV10 single point with electric field gradients on a coarser k-mesh as a check (13 atoms, 289 k-points): 63 s on 4 vCPUs (Intel Xeon).", "r²SCAN+rVV10 single point (13 atoms, 121 k-points): 34 s on 4 vCPUs (AMD EPYC).", "Together these used 10 vCPU-minutes."]}}